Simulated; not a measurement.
{"formula": "NaSr2AlP3", "space_group": "C2/m", "property": "band gap under pressure", "method": {"name": "r²SCAN, from cells of slightly less and more volume with the shape and atoms relaxed, at 0 K", "program": "dft", "known_error": "In our tests of r²SCAN on nine mostly stiff crystals without moments, the gap's dE/d ln V was on average 1.0 eV from the measured one and its dE/dP 7 meV per GPa, though a soft crystal's error per GPa can be many times that."}, "caution": "Some of these results are doubtful; see the notes after them.", "values": {"gap_slope_with_pressure_meV_per_GPa": -13.2, "gap_slope_with_log_volume_eV": 0.65, "least_direct_gap_slope_with_log_volume_eV": 0.65, "hydrostatic_bulk_modulus_GPa": 49.3}, "structure": {"cell": {"a": 13.441, "b": 9.062, "c": 11.541, "beta": 107}, "sites": [["Na", "4g", 0, 0.1967, 0], ["Na", "4i", 0.146, 0, 0.2347], ["Sr", "4e", 0.25, 0.25, 0], ["Sr", "4f", 0.25, 0.25, 0.5], ["Sr", "8j", 0.0297, 0.278, 0.6859], ["Al", "4i", 0.1973, 0, 0.7329], ["Al", "4i", 0.4094, 0, 0.8827], ["P", "4i", 0.0868, 0, 0.5123], ["P", "4i", 0.0896, 0, 0.8618], ["P", "4i", 0.4107, 0, 0.0942], ["P", "4i", 0.4126, 0, 0.4868], ["P", "8j", 0.1839, 0.2959, 0.2279]], "relaxed_in": "r²SCAN", "starting_structure": "a calculated one from the Materials Project"}, "ground_state": {"method": "r²SCAN", "program": "dft", "energy_above_hull_meV_per_atom": 0, "band_gap_eV": 0.56, "magnetic_order": "none"}, "notes_on_the_results": {"notes": ["With 2% less and more volume (steps of 0.02 in ln V), and the shape and atoms relaxed, the pressure changes by +1.03 and −0.95 GPa, which is a bulk modulus of 49.3 GPa. Each 1% of volume changes a by 0.42%, b by 0.26% and c by 0.34%, and the angles too.", "The r²SCAN gap changes by −14 meV when squeezed and by +12 meV when stretched, so dE/d ln V is 0.65 eV and dE/dP is −13.2 meV per GPa.", "The gap stays direct, so the least direct gap has nearly the same slope.", "A slope of under 1 eV in the volume is within the method's error, so even its sign is unsure.", "The remaining notes are on the crystal's structure and ground state.", "At its size, the gap in r²SCAN is typically 20 to 40% too narrow, by our tests, and can be under half the real one."]}, "run_times": {"this_property": ["r²SCAN relaxation in a fixed cell, 7 runs (28 atoms, 72 k-points): from 26 s (3 steps) to 52 s (6 steps) on 16 vCPUs (AMD EPYC), summing to 4.2 min.", "r²SCAN single point with band energies, 3 runs (28 atoms, bands at 30 k-points): from 14 s to 20 s (both of those: 45 k-points) on 16 vCPUs (AMD EPYC), summing to 50 s.", "Together these used 80 vCPU-minutes."]}}